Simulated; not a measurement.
{"formula": "Sb2Te3", "space_group": "Fdd2", "property": "Bader charges", "method": {"name": "r²SCAN+rVV10, with Bader's analysis of the density", "program": "our DFT code", "known_error": "In our tests on over 100 crystals, our DFT code's and VASP's mean charges of an element differed by 0.01 e in the median, and by about 0.3 e at most, in perchlorates, where our DFT code's match a calculation with all the electrons."}, "notes": ["Sites are numbered by element in the order of the structure's list, and are given only where an element's atoms differ by 0.05 e or more.", "A Bader charge is not an oxidation state: in a salt it's usually smaller, and in an alloy it also counts how the atoms share the space.", "Our own script averages the atoms' charges, and gives any maximum of the density on a bond between two like atoms of a non-metal or metalloid to those atoms.", "Electrons between the atoms, as in an electride, count as an atom's unless the density has a maximum there.", "The values leave out spin–orbit coupling."], "caution": "The crystal's structure or ground state is in some doubt; see the notes after the results.", "structure": {"cell": {"a": 13.373, "b": 13.768, "c": 7.26}, "sites": [["Sb", "16b", 0.0547, 0.1264, 0], ["Te", "8a", 0, 0, 0.6587], ["Te", "16b", 0.1051, 0.2001, 0.3895]], "relaxed_in": "r²SCAN+rVV10", "starting_structure": "a calculated one from the Alexandria database"}, "values": {"mean_charges_e": {"Sb": 0.56, "Te": -0.37}, "charges_of_unlike_sites_e": {"Te1": -0.43, "Te2": -0.34}, "mean_basin_volumes_Å3": {"Sb": 26.7, "Te": 37.9}}, "ground_state": {"method": "r²SCAN+rVV10", "program": "our DFT code", "energy_above_hull_meV_per_atom": 92, "magnetic_order": "none"}, "notes_on_the_results": {"notes": ["The remaining notes are on the crystal's structure and ground state.", "The crystal lies 92 meV per atom above another structure of this formula, a measured one (COD 9007590) in space group R-3m, whose strongest bonds, judged by their lengths, form layers.", "The ground state's bands, in r²SCAN+rVV10, touch or overlap only slightly, and that functional can close a real gap.", "Spin–orbit coupling takes the ground state's density of states at the Fermi level from 0.04 to 0.07 per eV per atom."]}, "run_times": {"this_property": ["Our DFT code, r²SCAN+rVV10 single point with Bader charges (10 atoms, 5×5×5 k-mesh): 47 s on 4 vCPUs (AMD EPYC)."]}}